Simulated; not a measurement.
{"formula": "Na6ZnF8", "space_group": "Fm-3m", "property": "orbital make-up of the electronic states", "method": {"name": "r²SCAN, with Löwdin's projections of the states", "program": "our DFT code", "known_error": "In our tests on 61 crystals, our DFT code and VASP agreed within 0.05 eV on a centre and 1 point on a share nine times in ten, but another choice of orbitals often changes a share by 10 to 60% of itself, and typically moves a centre by 0.1 eV, or by 0.3 for an early metal's d and 0.7 for a metal's p."}, "notes": ["Our DFT code projects the states on free atoms' orbitals, made orthogonal by Löwdin's method, and our own script averages over energy, so counts and shares are approximate.", "A shell's centre is the mean energy of the middle 80% of its filled states, over all its element's atoms, and its marks are the means around their 10% and 90% points. Its count includes its share of the bonds, so a formally empty shell has one too.", "What a shell has below the lowest energy that is counted, as in the 2s bands of N, O and F, is left out, so its count can be short.", "In our tests against measurement (in arXiv:1505.05245 and arXiv:2007.11150), r²SCAN put the d states of Zn and Cd 1.6 to 3.2 eV too high.", "Energies are from the valence-band top, and states are counted down to −12 eV, or −17 for Zn 3d. A shell may have gaps between its marks, so its centre is a mean and needn't be a level. Weight in a distant band can pull a mark far out, and the centre too.", "The shares of the highest filled and the lowest empty state are means over any states that are degenerate with them. Those within 0.3 eV can differ, since a flatter band nearby can outweigh that state.", "The remaining notes are on the crystal's structure and ground state.", "The gap of a halide in r²SCAN is typically 25 to 35% too narrow, by our tests."], "caution": "Some of these results are doubtful; see the notes after them.", "structure": {"cell": {"a": 9.162}, "sites": [["Na", "24d", 0, 0.25, 0.25], ["Zn", "4a", 0, 0, 0], ["F", "8c", 0.25, 0.25, 0.25], ["F", "24e", 0.2223, 0, 0]], "relaxed_in": "r²SCAN", "starting_structure": "a calculated one, made by putting other elements into a structure from the Materials Project or the Crystallography Open Database and relaxing it with the learned potential PET-OMat"}, "values": {"filled_shells": {"Zn 3d": {"electrons_per_atom": 10.0, "centre_eV": -2.69, "lower_mark_eV": -3.8, "upper_mark_eV": -0.3}, "F 2p": {"electrons_per_atom": 5.8, "centre_eV": -1.83, "lower_mark_eV": -3.3, "upper_mark_eV": -1.0}}, "shares_within_0.3_eV_of_the_valence_band_top_percent": {"F 2p": 62, "Zn 3d": 37, "the rest": 1}, "shares_within_0.3_eV_of_the_conduction_band_bottom_percent": {"F 2p": 4, "the rest": 96}, "shares_of_the_highest_filled_state_percent": {"F 2p": 63, "Zn 3d": 36, "the rest": 1}, "shares_of_the_lowest_empty_state_percent": {"F 2p": 2, "the rest": 98}}, "ground_state": {"method": "r²SCAN", "program": "our DFT code", "energy_above_hull_meV_per_atom": 2, "magnetic_order": "none"}, "notes_on_the_results": {"notes": ["The rest of the states lies in shells that aren't named, such as most elements' outer s, or in no orbital, as between the atoms. At the conduction-band bottom it is so large that the named shells are a poor description. Most metals' empty p shells aren't projected on, so their neighbours' counts and shares take in part of that weight."]}, "run_times": {"this_property": ["Our DFT code, r²SCAN single point with density of states (15 atoms, 5×5×5 k-mesh, 11×11×11 k-mesh for the density of states): 8 s on 16 vCPUs (Intel Xeon)."]}}